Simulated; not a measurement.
{"formula": "Rb4TlNi3F12", "space_group": "Im-3m", "property": "orbital make-up of the electronic states", "method": {"name": "r²SCAN+U (U = 2.4 eV on Ni), with Löwdin's projections of the states", "program": "our DFT code", "known_error": "In our tests on eleven compounds of Cr to Ni, VASP's U, which acts on other orbitals than our DFT code's, gave the d states 1 to 9 points more of the valence edge, in one made the lowest empty state another band's, and moved the d states' centre up by up to 0.4 eV and the anion's p down by up to 0.6 in the five where those were compared, while another choice of orbitals often changes a share by 10 to 60% of itself."}, "notes": ["Our DFT code projects the states on free atoms' orbitals, made orthogonal by Löwdin's method, and our own script averages over energy, so counts and shares are approximate.", "A shell's centre is the mean energy of the middle 80% of its filled states, over all its element's atoms, and its marks are the means around their 10% and 90% points. Its count includes its share of the bonds, so a formally empty shell has one too.", "What a shell has below the lowest energy that is counted, as in the 2s bands of N, O and F, is left out, so its count can be short.", "Energies are from the valence-band top, and states are counted down to −12 eV, or −17 for Rb 4p and Tl 6s. A shell may have gaps between its marks, so its centre is a mean and needn't be a level. Weight in a distant band can pull a mark far out, and the centre too.", "The U lowers the filled states of the shell that it acts on and raises the empty ones, so these figures depend on its size.", "The shares of the highest filled and the lowest empty state are means over any states that are degenerate with them. Those within 0.3 eV can differ, since a flatter band nearby can outweigh that state.", "The rest of the states lies in shells that aren't named, such as most elements' outer s, or in no orbital, as between the atoms. Most metals' empty p shells aren't projected on, so their neighbours' counts and shares take in part of that weight.", "These states are calculated without spin–orbit coupling, which would split Rb 4p and Tl 6p.", "The remaining notes are on the crystal's structure and ground state.", "In our tests on five chlorides and bromides, the gap in r²SCAN with a U was up to 1.5 eV too narrow. We have tested no fluoride, whose gap may be several eV too narrow.", "r²SCAN+U can choose the wrong magnetic order, or give one to a crystal that really has none."], "structure": {"cell": {"a": 8.456}, "sites": [["Rb", "8c", 0.25, 0.25, 0.25], ["Tl", "2a", 0, 0, 0], ["Ni", "6b", 0, 0.5, 0.5], ["F", "12d", 0.25, 0, 0.5], ["F", "12e", 0.2727, 0, 0]], "relaxed_in": "r²SCAN+U (U = 2.4 eV on Ni)", "starting_structure": "a calculated one from the Alexandria database"}, "values": {"filled_shells": {"Rb 4p": {"electrons_per_atom": 6.0, "centre_eV": -9.67, "lower_mark_eV": -9.8, "upper_mark_eV": -9.3}, "Tl 6s": {"electrons_per_atom": 1.2, "centre_eV": -3.92, "lower_mark_eV": -7.9, "upper_mark_eV": -0.2}, "Tl 6p": {"electrons_per_atom": 0.5, "centre_eV": -6.07, "lower_mark_eV": -9.8, "upper_mark_eV": -3.2}, "Ni 3d": {"electrons_per_atom": 8.1, "centre_eV": -3.48, "lower_mark_eV": -6.0, "upper_mark_eV": -2.1}, "F 2p": {"electrons_per_atom": 5.7, "centre_eV": -4.22, "lower_mark_eV": -6.1, "upper_mark_eV": -2.7}}, "shares_within_0.3_eV_of_the_valence_band_top_percent": {"Tl 6s": 56, "F 2p": 30, "Ni 3d": 5, "the rest": 9}, "shares_within_0.3_eV_of_the_conduction_band_bottom_percent": {"Tl 6s": 52, "F 2p": 32, "Ni 3d": 4, "the rest": 13}, "shares_of_the_highest_filled_state_percent": {"Tl 6s": 57, "F 2p": 35, "the rest": 8}, "shares_of_the_lowest_empty_state_percent": {"Tl 6s": 59, "F 2p": 32, "the rest": 9}}, "ground_state": {"method": "r²SCAN+U", "program": "our DFT code", "energy_above_hull_meV_per_atom": 58, "magnetic_order": "antiferromagnetic"}, "notes_on_the_results": {"notes": ["The highest energy at which Rb 4p holds most of the states is −9.41 eV, and the next band begins 1.30 eV above that."]}, "run_times": {"this_property": ["Our DFT code, r²SCAN+U single point with density of states (40 atoms, 4×4×4 k-mesh, 7×7×7 k-mesh for the density of states, spin-polarised): 75 s on 16 vCPUs (Intel Xeon)."]}}